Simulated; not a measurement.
{"material": "Pnnm CrB₄(100) on P-6m2 NbN(10-11)", "family": "joints between two conductors", "design": {"substrate": "NbN P-6m2", "film": "CrB4", "fit": 1}, "method": "One abrupt interface between two stoichiometric slabs in vacuum, at 0 K, with the film strained to the substrate. Indices are on the axes of each space group's standard setting. Each crystal was relaxed beforehand in r²SCAN+rVV10 in VASP. The learned potential PET-MAD ranked its faces and endings, and with D3 chose the arrangement, and but for magnetic metals and some other magnets set the film's thinning and inner displacements and each slab's far face, which DFT holds as they are. r²SCAN+rVV10 in our DFT code (PAW, 480 eV, dipole correction) relaxed up to 6 Å on each side of the interface, and the same atoms of each slab alone, for up to three pairs of endings. The values are those of the pair with the highest work of separation less the cost of its two cuts, which is the potential's less what the bare slabs gain in DFT.", "check_against_measurements": {"summary": "The works were compared with published values for 30 pairs. The 6 pairs of solid elements, whose values rest on estimated surface energies, were 0.27 J/m² off (root mean square), but the 24 of a metal on a carbide, nitride or boride, mostly measured as liquid drops and then raised by 28% (the median by which the solid metals' calculated surface energies exceed their liquids' measured surface tensions), were 1.3 J/m² too high on average, and their differences hardly beat predicting none (1.15 against 1.26 J/m²). The work functions of 41 faces, nearly all of elements, were 0.31 eV off, and 0.11 eV too low on average. Works between other compounds, and the distance, are unchecked. About a fifth of the library was added after this comparison: most of its magnets, ordered alloys and semimetals, every crystal of over 24 atoms, and those with Pr, Nd or a noble gas.", "properties": {"work of separation": {"bar": "missed, with an error in a change of 1.18 J/m², against a bar of 0.45 and 1.44 for predicting no change", "least_change_taken_as_resolved": "1.45 J/m²"}, "contact potential": {"bar": "missed, with an error in a change of 0.41 eV, against a bar of 0.30 and 0.82 for predicting no change", "least_change_taken_as_resolved": "0.45 eV"}}}, "warnings": ["Nothing tests how far the two crystals would react in time, or whether this interface could be grown. Other faces, endings or oxygen contents can give very different values."], "substrate": {"formula": "NbN", "space_group": "P-6m2", "lattice_lengths_A": [2.948, 2.948, 2.873], "face": "(10-11)", "cells_in_the_ending": 1, "outer_planes_before_relaxing": "Nb, N at 0.3 Å, Nb at 1.9 Å, N at 2.2 Å", "on_the_relaxed_bare_face": "each element's outermost atom lies at a depth of 0.0 Å for Nb and 0.3 Å for N", "bare_work_function_eV": 3.63}, "film": {"formula": "CrB4", "space_group": "Pnnm", "lattice_lengths_A": [4.706, 5.452, 2.845], "face": "(100)", "cells_in_the_ending": 1, "outer_planes_before_relaxing": "Cr, B₂ at 0.9 Å, B₂ at 1.4 Å, Cr at 2.4 Å", "on_the_relaxed_bare_face": "each element's outermost atom lies at a depth of 0.0 Å for Cr and 0.8 Å for B", "note": "The lattice lengths are the unstrained crystal's, and the bare levels the strained film's.", "bare_work_function_eV": 3.88}, "fit": "6 cells of CrB₄(100) on 8 of NbN(10-11), with [001] along [11-2-3], in 90.6 Å² and 262 atoms; the film is strained by +1.0% and −3.6% in the plane and +0.6% along its normal", "values": {"work_of_separation_J_per_m2": 4.65, "shortest_distance_across_A": 2.01, "contact_potential_eV": 0.25}, "standard_errors": {"work_of_separation_J_per_m2": 0.03, "contact_potential_eV": 0.75, "shortest_distance_across_A": 0.16}, "definitions": {"work_of_separation_J_per_m2": "The energy to part the interface into two relaxed slabs, with the film still strained.", "shortest_distance_across_A": "The shortest distance between an atom of the substrate and one of the film.", "contact_potential_eV": "The film's work function less the substrate's, on the bare faces that join.", "standard_errors": "Rough allowances for tied endings, a field in a slab, charge in r²SCAN's bands or a semimetal's gap on the k-mesh. They aren't statistical, and leave out the method's own error."}, "search": ["the learned potential PET-MAD, with D3's dispersion, relaxed 48 placings of 3 pairs of endings, and has a work of separation of 4.66 J/m² for this one", "NbN ends, before relaxing and in one cell of its face, in Nb, N at 0.3 Å, Nb at 1.9 Å, N at 2.2 Å", "CrB₄ ends, before relaxing and in one cell of its face, in Cr, B₂ at 0.9 Å, B₂ at 1.4 Å, Cr at 2.4 Å"], "other_endings": ["in the same DFT with CrB₄ ending in B₂, B₂ at 0.7 Å, Cr at 1.6 Å, B₂ at 2.5 Å, which ranks 0.02 J/m² behind: contact potential +1.74 eV and work of separation 4.59 J/m², with a bare work function of 5.37 eV for CrB₄ and B–N nearest across (its joined cell's furthest atom, of B, moved 0.29 Å)", "in the same DFT with CrB₄ ending in B, B at 0.5 Å, Cr at 1.3 Å, B₂ at 2.2 Å (the cut goes through a plane of B₃, and leaves it partly filled, with B), which ranks 0.45 J/m² behind: contact potential +1.26 eV and work of separation 3.87 J/m², with a bare work function of 4.89 eV for CrB₄ and B–N nearest across (its joined cell's furthest atom, of B, moved 0.88 Å)", "another pair of endings ties with the first, in this ranking or in the potential's alone, so its values could have come first"], "bonding": "shortest distance across 2.01 Å (Cr–N, the film's atom first); contacts within 1.17 times their covalent radii and 0.7 Å of both atoms' shortest: Cr–N 6.6 per nm² at 2.01–2.42 Å, Cr–Nb 11.0 per nm² at 2.30–2.80 Å, B–Nb 12.1 per nm² at 2.53–2.90 Å", "structure": {"cell_A": [[-2.948, 7.687, 0.0], [-10.318, -3.843, 0.0], [0.0, 0.0, 38.4]], "symbols": "N Nb N Nb N Nb N Nb N Nb N Nb N Nb N Nb N Nb N Nb N Nb N Nb N Nb N Nb N Nb N Nb N Nb N Nb N Nb N Nb N Nb N Nb N Nb N Nb N Nb N Nb N Nb N Nb N Nb N Nb N Nb N Nb N Nb N Nb N Nb N Nb N Nb N Nb N Nb N Nb N Nb N Nb N Nb N Nb N Nb N Nb N Nb N Nb N Nb N Nb N Nb N Nb N Nb N Nb N Nb N Nb B B B B Cr B B B B Cr B B B B Cr B B B B Cr B B B B Cr B B B B Cr B B B B Cr B B B B Cr B B B B Cr B B B B Cr B B B B Cr B B B B Cr B B B B Cr B B B B Cr B B B B Cr B B B B Cr B B B B Cr B B B B Cr B B B B Cr B B B B Cr B B B B Cr B B B B Cr B B B B Cr B B B B Cr B B B B Cr B B B B Cr B B B B Cr B B B B Cr B B B B Cr B B B B Cr", "substrate_atoms": 112, "positions_from_the_learned_potential_A": [[-4.42, -0.96, 7.16], [-8.84, 5.25, 7.4], [-7.37, 4.69, 8.98], [-4.42, -0.81, 9.28], [-5.9, -1.31, 10.9], [-7.37, 4.75, 11.21], [-8.84, 4.24, 12.8], [-5.9, -1.24, 13.12], [-7.37, 5.94, 14.69], [-8.85, 4.3, 15.03], [-5.91, -0.02, 16.61], [-7.37, 6.03, 16.89], [-5.94, -2.09, 18.49], [-10.33, 3.82, 18.95], [-5.9, 2.88, 7.16], [-7.36, 1.41, 7.4], [-5.9, 0.85, 8.98], [-5.89, 3.04, 9.28], [-7.37, 2.54, 10.9], [-5.9, 0.9, 11.21], [-7.37, 0.39, 12.8], [-7.37, 2.6, 13.12], [-5.9, 2.1, 14.72], [-7.37, 0.46, 15.03], [-7.38, 3.82, 16.6], [-5.9, 2.17, 16.98], [-7.41, 1.77, 18.73], [-8.92, -0.05, 18.89], [-4.42, 6.73, 7.16], [-5.89, 5.25, 7.4], [-4.42, 4.69, 8.98], [-4.42, 6.88, 9.28], [-5.9, 6.38, 10.9], [-4.42, 4.75, 11.21], [-5.9, 4.24, 12.8], [-5.9, 6.44, 13.12], [-4.42, 5.93, 14.71], [-5.9, 4.3, 15.03], [-2.94, -0.03, 16.6], [-4.43, 5.98, 16.94], [-5.88, 5.56, 18.43], [-7.34, 4.07, 18.78], [-2.95, 2.88, 7.16], [-4.42, 1.41, 7.4], [-2.95, 0.85, 8.98], [-2.95, 3.04, 9.28], [-4.42, 2.54, 10.9], [-2.95, 0.9, 11.21], [-4.42, 0.39, 12.8], [-4.42, 2.6, 13.12], [-2.95, 2.1, 14.72], [-4.42, 0.47, 15.02], [-4.43, 3.79, 16.64], [-2.95, 2.14, 17.01], [-4.42, 1.67, 18.44], [-5.78, 0.05, 18.84], [-11.79, 2.88, 7.16], [-2.94, 5.25, 7.4], [-11.79, 0.85, 8.98], [-11.79, 3.04, 9.28], [-2.95, 6.38, 10.9], [-11.79, 0.9, 11.21], [-2.95, 4.24, 12.8], [-2.95, 6.44, 13.12], [-11.79, 2.09, 14.7], [-2.95, 4.29, 15.03], [-2.95, 7.63, 16.59], [-11.76, 2.14, 16.92], [-2.94, 5.47, 18.48], [-4.49, 3.79, 18.9], [-10.32, -0.96, 7.16], [-1.47, 1.41, 7.4], [-10.32, -3.0, 8.98], [-10.32, -0.81, 9.28], [-1.47, 2.54, 10.9], [-10.32, -2.94, 11.21], [-1.47, 0.39, 12.8], [-1.47, 2.6, 13.12], [-10.32, -1.75, 14.72], [-1.47, 0.46, 15.03], [-1.47, 3.78, 16.61], [-10.33, -1.71, 16.98], [-1.48, 1.61, 18.74], [-3.0, -0.09, 18.9], [-8.84, 2.88, 7.16], [-10.31, 1.41, 7.4], [-8.84, 0.85, 8.98], [-8.84, 3.04, 9.28], [-10.32, 2.54, 10.9], [-8.84, 0.9, 11.21], [-10.32, 0.39, 12.8], [-10.32, 2.6, 13.12], [-8.84, 2.1, 14.72], [-10.31, 0.45, 15.03], [-10.31, 3.8, 16.65], [-8.83, 2.16, 17.0], [-10.29, 1.67, 18.46], [-11.72, 0.09, 18.82], [-7.37, -0.96, 7.16], [-8.84, -2.44, 7.4], [-10.32, 4.69, 8.98], [-7.37, -0.81, 9.28], [-8.84, -1.31, 10.9], [-10.32, 4.75, 11.21], [-11.79, 4.24, 12.8], [-8.84, -1.24, 13.12], [-7.38, -1.75, 14.71], [-11.79, 4.3, 15.03], [-8.85, -0.04, 16.62], [-7.4, -1.68, 16.96], [-8.86, -2.16, 18.44], [-13.08, 3.76, 18.8], [-8.56, 1.68, 31.24], [-11.93, 0.42, 30.99], [-9.95, 2.62, 31.12], [-11.51, 2.05, 30.7], [-8.29, 3.25, 29.96], [-10.22, 2.52, 29.2], [-11.8, 1.94, 28.86], [-8.74, 1.61, 28.62], [-1.97, 4.13, 28.31], [-10.39, 1.0, 27.56], [-8.49, 1.71, 26.8], [-1.72, 4.22, 26.52], [-9.95, 2.62, 26.25], [-11.56, 2.03, 25.97], [-8.3, 3.24, 25.2], [-10.21, 2.53, 24.44], [-11.81, 1.93, 24.14], [-8.75, 1.6, 23.89], [-1.97, 4.14, 23.6], [-10.41, 0.99, 22.86], [-8.55, 1.65, 22.13], [-1.72, 4.24, 21.58], [-10.03, 2.66, 21.5], [-11.63, 2.08, 21.36], [-8.29, 2.9, 20.53], [-3.4, 3.6, 31.24], [-6.77, 2.35, 30.99], [-4.79, 4.54, 31.12], [-6.35, 3.97, 30.7], [-3.13, 5.17, 29.96], [-5.06, 4.45, 29.2], [-6.64, 3.86, 28.86], [-3.59, 3.53, 28.62], [-7.13, 2.21, 28.31], [-5.23, 2.92, 27.56], [-3.33, 3.63, 26.8], [-6.88, 2.3, 26.52], [-4.79, 4.54, 26.25], [-6.4, 3.95, 25.97], [-3.14, 5.16, 25.2], [-5.03, 4.47, 24.41], [-6.65, 3.88, 24.15], [-3.56, 3.56, 23.85], [-7.13, 2.22, 23.68], [-5.24, 2.95, 22.87], [-3.34, 3.65, 22.01], [-6.89, 2.29, 21.88], [-4.79, 4.54, 21.34], [-6.38, 3.85, 21.18], [-3.11, 5.3, 20.45], [-7.57, -0.88, 31.24], [-10.95, -2.14, 30.99], [-8.97, 0.06, 31.12], [-10.52, -0.51, 30.7], [-7.3, 0.69, 29.96], [-9.24, -0.04, 29.2], [-10.82, -0.63, 28.86], [-7.76, -0.95, 28.62], [-0.98, 1.57, 28.31], [-9.4, -1.56, 27.56], [-7.5, -0.85, 26.8], [-0.74, 1.66, 26.52], [-8.97, 0.06, 26.25], [-10.57, -0.53, 25.97], [-7.32, 0.68, 25.2], [-9.22, -0.04, 24.43], [-10.83, -0.62, 24.13], [-7.73, -0.95, 23.83], [-0.99, 1.58, 23.64], [-9.4, -1.56, 22.85], [-7.55, -0.9, 21.97], [-0.75, 1.73, 21.83], [-9.01, 0.04, 21.42], [-10.59, -0.53, 21.17], [-7.33, 0.78, 20.59], [-2.42, 1.04, 31.24], [-5.79, -0.22, 30.99], [-3.81, 1.98, 31.12], [-5.37, 1.41, 30.7], [-2.14, 2.61, 29.96], [-4.08, 1.88, 29.2], [-5.66, 1.29, 28.86], [-2.6, 0.97, 28.62], [-6.14, -0.35, 28.31], [-4.24, 0.36, 27.56], [-2.34, 1.07, 26.8], [-5.9, -0.26, 26.52], [-3.81, 1.98, 26.25], [-5.41, 1.39, 25.97], [-2.16, 2.6, 25.2], [-4.06, 1.9, 24.44], [-5.66, 1.29, 24.16], [-2.6, 0.97, 23.9], [-6.12, -0.36, 23.64], [-4.27, 0.34, 22.89], [-2.41, 1.07, 22.13], [-5.91, -0.29, 21.72], [-3.87, 2.01, 21.56], [-5.48, 1.36, 21.45], [-2.2, 2.42, 20.52], [-9.54, 4.24, 31.24], [-12.92, 2.99, 30.99], [-7.99, -2.5, 31.12], [-9.54, -3.07, 30.7], [-6.32, -1.88, 29.96], [-8.26, -2.6, 29.2], [-9.83, -3.19, 28.86], [-9.73, 4.17, 28.62], [-2.95, 6.69, 28.31], [-11.37, 3.56, 27.56], [-9.47, 4.28, 26.8], [-2.7, 6.78, 26.52], [-7.99, -2.5, 26.25], [-9.59, -3.09, 25.97], [-6.34, -1.88, 25.2], [-8.22, -2.58, 24.42], [-9.83, -3.17, 24.17], [-9.7, 4.18, 23.86], [-2.93, 6.72, 23.67], [-11.39, 3.58, 22.89], [-9.44, 4.24, 22.04], [-2.77, 6.83, 21.81], [-7.99, -2.57, 21.42], [-9.65, -3.1, 21.36], [-6.32, -1.94, 20.44], [-4.38, 6.17, 31.24], [-7.76, 4.91, 30.99], [-2.83, -0.58, 31.12], [-4.38, -1.15, 30.7], [-1.16, 0.05, 29.96], [-3.1, -0.68, 29.2], [-4.67, -1.27, 28.86], [-4.57, 6.1, 28.62], [-8.11, 4.77, 28.31], [-6.21, 5.48, 27.56], [-4.31, 6.2, 26.8], [-7.86, 4.86, 26.52], [-2.83, -0.58, 26.25], [-4.43, -1.17, 25.97], [-1.18, 0.04, 25.2], [-3.08, -0.69, 24.43], [-4.68, -1.3, 24.12], [-4.55, 6.11, 23.81], [-8.11, 4.75, 23.57], [-6.22, 5.46, 22.8], [-4.41, 6.2, 21.92], [-7.82, 4.82, 21.52], [-2.89, -0.56, 21.4], [-4.46, -1.14, 21.16], [-1.24, 0.23, 20.59]], "relaxed_positions_A": [[-4.42, -0.96, 7.16], [-8.84, 5.25, 7.4], [-7.37, 4.69, 8.98], [-4.42, -0.81, 9.28], [-5.9, -1.31, 10.9], [-7.37, 4.75, 11.21], [-8.84, 4.24, 12.8], [-5.9, -1.24, 13.12], [-7.37, 5.94, 14.69], [-8.85, 4.3, 15.03], [-5.91, -0.01, 16.6], [-7.37, 6.03, 16.89], [-5.95, -2.11, 18.5], [-10.39, 3.81, 18.93], [-5.9, 2.88, 7.16], [-7.36, 1.41, 7.4], [-5.9, 0.85, 8.98], [-5.89, 3.04, 9.28], [-7.37, 2.54, 10.9], [-5.9, 0.9, 11.21], [-7.37, 0.39, 12.8], [-7.37, 2.6, 13.12], [-5.9, 2.1, 14.71], [-7.37, 0.46, 15.03], [-7.39, 3.83, 16.61], [-5.91, 2.17, 16.96], [-7.43, 1.75, 18.7], [-8.9, -0.05, 18.9], [-4.42, 6.73, 7.16], [-5.89, 5.25, 7.4], [-4.42, 4.69, 8.98], [-4.42, 6.88, 9.28], [-5.9, 6.38, 10.9], [-4.42, 4.75, 11.21], [-5.9, 4.24, 12.8], [-5.9, 6.44, 13.12], [-4.42, 5.93, 14.7], [-5.9, 4.29, 15.02], [-2.93, -0.04, 16.6], [-4.43, 5.98, 16.92], [-5.88, 5.55, 18.38], [-7.37, 4.07, 18.8], [-2.95, 2.88, 7.16], [-4.42, 1.41, 7.4], [-2.95, 0.85, 8.98], [-2.95, 3.04, 9.28], [-4.42, 2.54, 10.9], [-2.95, 0.9, 11.21], [-4.42, 0.39, 12.8], [-4.42, 2.6, 13.12], [-2.95, 2.09, 14.72], [-4.42, 0.47, 15.02], [-4.42, 3.79, 16.62], [-2.95, 2.14, 16.98], [-4.41, 1.68, 18.42], [-5.79, 0.04, 18.84], [-11.79, 2.88, 7.16], [-2.94, 5.25, 7.4], [-11.79, 0.85, 8.98], [-11.79, 3.04, 9.28], [-2.95, 6.38, 10.9], [-11.79, 0.9, 11.21], [-2.95, 4.24, 12.8], [-2.95, 6.44, 13.12], [-11.79, 2.09, 14.69], [-2.94, 4.28, 15.03], [-2.96, 7.63, 16.58], [-11.77, 2.14, 16.9], [-2.97, 5.44, 18.49], [-4.5, 3.81, 18.88], [-10.32, -0.96, 7.16], [-1.47, 1.41, 7.4], [-10.32, -3.0, 8.98], [-10.32, -0.81, 9.28], [-1.47, 2.54, 10.9], [-10.32, -2.94, 11.21], [-1.47, 0.39, 12.8], [-1.47, 2.6, 13.12], [-10.32, -1.75, 14.71], [-1.47, 0.46, 15.02], [-1.47, 3.79, 16.62], [-10.32, -1.71, 16.97], [-1.5, 1.64, 18.69], [-2.99, -0.1, 18.9], [-8.84, 2.88, 7.16], [-10.31, 1.41, 7.4], [-8.84, 0.85, 8.98], [-8.84, 3.04, 9.28], [-10.32, 2.54, 10.9], [-8.84, 0.9, 11.21], [-10.32, 0.39, 12.8], [-10.32, 2.6, 13.12], [-8.84, 2.09, 14.72], [-10.31, 0.44, 15.03], [-10.31, 3.8, 16.63], [-8.84, 2.15, 16.97], [-10.29, 1.67, 18.41], [-11.73, 0.11, 18.82], [-7.37, -0.96, 7.16], [-8.84, -2.44, 7.4], [-10.32, 4.69, 8.98], [-7.37, -0.81, 9.28], [-8.84, -1.31, 10.9], [-10.32, 4.75, 11.21], [-11.79, 4.24, 12.8], [-8.84, -1.24, 13.12], [-7.37, -1.75, 14.71], [-11.79, 4.3, 15.02], [-8.83, -0.04, 16.61], [-7.39, -1.68, 16.94], [-8.85, -2.16, 18.41], [-13.11, 3.73, 18.82], [-8.56, 1.66, 31.27], [-11.94, 0.4, 31.02], [-9.96, 2.6, 31.15], [-11.52, 2.03, 30.73], [-8.29, 3.23, 29.98], [-10.23, 2.5, 29.23], [-11.81, 1.91, 28.89], [-8.75, 1.59, 28.64], [-1.98, 4.11, 28.34], [-10.39, 0.98, 27.59], [-8.49, 1.69, 26.82], [-1.73, 4.2, 26.54], [-9.96, 2.6, 26.27], [-11.56, 2.01, 25.99], [-8.31, 3.22, 25.22], [-10.21, 2.51, 24.45], [-11.82, 1.91, 24.15], [-8.76, 1.58, 23.91], [-1.99, 4.11, 23.6], [-10.41, 0.98, 22.87], [-8.51, 1.62, 22.16], [-1.72, 4.22, 21.62], [-10.02, 2.64, 21.5], [-11.63, 2.05, 21.32], [-8.3, 2.9, 20.56], [-3.41, 3.58, 31.27], [-6.78, 2.32, 31.02], [-4.8, 4.52, 31.15], [-6.36, 3.95, 30.73], [-3.14, 5.15, 29.98], [-5.07, 4.42, 29.23], [-6.65, 3.83, 28.89], [-3.59, 3.51, 28.64], [-7.13, 2.19, 28.34], [-5.24, 2.9, 27.59], [-3.33, 3.61, 26.82], [-6.89, 2.28, 26.54], [-4.8, 4.52, 26.27], [-6.4, 3.93, 25.99], [-3.15, 5.14, 25.22], [-5.04, 4.44, 24.43], [-6.66, 3.85, 24.15], [-3.57, 3.53, 23.86], [-7.14, 2.19, 23.67], [-5.24, 2.9, 22.88], [-3.33, 3.62, 22.03], [-6.89, 2.27, 21.87], [-4.8, 4.51, 21.37], [-6.39, 3.85, 21.21], [-3.11, 5.24, 20.48], [-7.58, -0.9, 31.27], [-10.96, -2.16, 31.02], [-8.98, 0.04, 31.15], [-10.53, -0.53, 30.73], [-7.31, 0.66, 29.98], [-9.25, -0.06, 29.23], [-10.82, -0.65, 28.89], [-7.77, -0.97, 28.64], [-0.99, 1.55, 28.34], [-9.41, -1.59, 27.59], [-7.51, -0.87, 26.82], [-0.75, 1.64, 26.54], [-8.98, 0.04, 26.27], [-10.58, -0.55, 25.99], [-7.33, 0.66, 25.22], [-9.23, -0.07, 24.45], [-10.84, -0.64, 24.15], [-7.74, -0.97, 23.85], [-1.01, 1.56, 23.64], [-9.41, -1.58, 22.86], [-7.53, -0.91, 22.01], [-0.76, 1.71, 21.83], [-9.0, 0.02, 21.43], [-10.6, -0.53, 21.19], [-7.32, 0.75, 20.6], [-2.42, 1.02, 31.27], [-5.8, -0.24, 31.02], [-3.82, 1.96, 31.15], [-5.37, 1.39, 30.73], [-2.15, 2.59, 29.98], [-4.09, 1.86, 29.23], [-5.66, 1.27, 28.89], [-2.61, 0.95, 28.64], [-6.15, -0.38, 28.34], [-4.25, 0.34, 27.59], [-2.35, 1.05, 26.82], [-5.9, -0.28, 26.54], [-3.82, 1.96, 26.27], [-5.42, 1.37, 25.99], [-2.17, 2.58, 25.22], [-4.07, 1.87, 24.46], [-5.67, 1.27, 24.17], [-2.61, 0.95, 23.91], [-6.14, -0.39, 23.64], [-4.27, 0.33, 22.9], [-2.39, 1.06, 22.16], [-5.91, -0.33, 21.73], [-3.85, 1.97, 21.55], [-5.45, 1.32, 21.38], [-2.18, 2.42, 20.54], [-9.55, 4.22, 31.27], [-12.92, 2.96, 31.02], [-7.99, -2.53, 31.15], [-9.55, -3.1, 30.73], [-6.33, -1.9, 29.98], [-8.26, -2.62, 29.23], [-9.84, -3.21, 28.89], [-9.74, 4.15, 28.64], [-2.96, 6.67, 28.34], [-11.38, 3.54, 27.59], [-9.48, 4.25, 26.82], [-2.71, 6.76, 26.54], [-7.99, -2.53, 26.27], [-9.6, -3.12, 25.99], [-6.34, -1.9, 25.22], [-8.23, -2.61, 24.44], [-9.85, -3.2, 24.17], [-9.71, 4.15, 23.87], [-2.95, 6.69, 23.65], [-11.4, 3.54, 22.9], [-9.44, 4.22, 22.05], [-2.75, 6.8, 21.76], [-7.98, -2.59, 21.41], [-9.64, -3.12, 21.33], [-6.31, -1.95, 20.47], [-4.39, 6.14, 31.27], [-7.76, 4.88, 31.02], [-2.83, -0.6, 31.15], [-4.39, -1.18, 30.73], [-1.17, 0.02, 29.98], [-3.11, -0.7, 29.23], [-4.68, -1.29, 28.89], [-4.58, 6.07, 28.64], [-8.12, 4.75, 28.34], [-6.22, 5.46, 27.59], [-4.32, 6.17, 26.82], [-7.87, 4.84, 26.54], [-2.83, -0.61, 26.27], [-4.44, -1.19, 25.99], [-1.18, 0.02, 25.22], [-3.08, -0.71, 24.44], [-4.69, -1.32, 24.14], [-4.56, 6.08, 23.84], [-8.13, 4.73, 23.58], [-6.23, 5.45, 22.82], [-4.37, 6.18, 21.97], [-7.82, 4.81, 21.59], [-2.88, -0.61, 21.43], [-4.46, -1.17, 21.19], [-1.25, 0.21, 20.62]], "largest_force_eV_per_A": 0.03}, "run_times": ["structure search with the learned potential PET-MAD and D3 (262 atoms): 884 s on 16 vCPUs (AMD EPYC).", "r²SCAN+rVV10 relaxation of a slab in our DFT code, 8 runs (112 to 262 atoms): 110 to 2,089 s each on 16 vCPUs (AMD EPYC, Intel Xeon).", "r²SCAN+rVV10 single point of a slab in our DFT code, 7 runs (112 to 262 atoms): 71 to 655 s each on 16 vCPUs (AMD EPYC, Intel Xeon)."]}